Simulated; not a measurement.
{"formula": "Sb2SeSI2", "space_group": "Pm", "property": "electric field gradients and quadrupole couplings", "method": {"name": "r²SCAN+rVV10", "program": "dft", "known_error": "In our tests on 74 crystals, 83 quadrupole couplings of various elements lay typically 10% from the measured ones, and within 25% four times in five, though small ones can be far off."}, "notes": ["The gradients are for atoms at rest. Vzz is the tensor's principal value of largest size. A coupling is the size of eQVzz/h, for the isotope's tabulated quadrupole moment Q (Stone, IAEA, INDC(NDS)-0833, 2021). A site's number counts its element's sites in the structure's order.", "Spin–orbit coupling is left out, which can move the gradients at and beside Sb and I. In our tests it moved some heavy elements' by next to nothing, and Bi's in Bi₂Se₃ by over half.", "The remaining notes are on the crystal's structure and ground state.", "The gap in r²SCAN+rVV10 is typically 20 to 30% too narrow, by our tests.", "With spin–orbit coupling a gap in r²SCAN+rVV10 is usually too narrow, so it needn't be nearer the real one than the gap without."], "caution": "Some of these results are doubtful; see the notes after them.", "values": {"sites": {"Sb1": {"Vzz_1e21_V_per_m2": -24.5, "asymmetry": 0.07, "isotope": "121Sb", "quadrupole_coupling_size_MHz": 322, "highest_NQR_line_MHz": 96.5}, "Sb2": {"Vzz_1e21_V_per_m2": -16.0, "asymmetry": 0.19, "isotope": "121Sb", "quadrupole_coupling_size_MHz": 210, "highest_NQR_line_MHz": 62.6}, "Se": {"Vzz_1e21_V_per_m2": 15.1, "asymmetry": 0.53}, "S": {"Vzz_1e21_V_per_m2": -7.6, "asymmetry": 0.91, "isotope": "33S", "quadrupole_coupling_size_MHz": 12.8, "highest_NQR_line_MHz": 7.2}, "I1": {"Vzz_1e21_V_per_m2": -26.9, "asymmetry": 0.65, "Vzz_axis": "at 90° to its shortest bond (to Sb)", "isotope": "127I", "quadrupole_coupling_size_MHz": 448, "highest_NQR_line_MHz": 126}, "I2": {"Vzz_1e21_V_per_m2": -30.8, "asymmetry": 0.46, "Vzz_axis": "at 90° to its shortest bond (to Sb)", "isotope": "127I", "quadrupole_coupling_size_MHz": 513, "highest_NQR_line_MHz": 148}}}, "structure": {"cell": {"a": 8.259, "b": 4.126, "c": 5.736, "beta": 91.91}, "sites": [["Sb", "1a", 0, 0, 0], ["Sb", "1b", 0.3947, 0.5, 0.1085], ["Se", "1a", 0.2256, 0, 0.3261], ["S", "1b", 0.1666, 0.5, 0.818], ["I", "1a", 0.5528, 0, 0.7721], ["I", "1b", 0.8363, 0.5, 0.326]], "relaxed_in": "r²SCAN+rVV10", "starting_structure": "a calculated one from the Open Quantum Materials Database"}, "ground_state": {"method": "r²SCAN+rVV10", "program": "dft", "energy_above_hull_meV_per_atom": 34, "magnetic_order": "none"}, "notes_on_the_results": {"notes": ["By Löwdin's projections, I1's p orbital along the axis of Vzz holds 1.90 electrons, and the two across it 1.70 each on average; I2's p orbital along the axis of Vzz holds 1.91 electrons, and the two across it 1.68 each on average. These counts move charge from anions to cations, so they compare only between sites with like neighbours, and to about 0.03 electron. In our tests such counts followed large changes of a gradient, but not always those of about 10%.", "Where the asymmetry is near 1, Vzz's sign and axis say little.", "The remaining notes are on the crystal's structure and ground state.", "The crystal's relaxation moved far from the starting structure."]}, "run_times": {"this_property": ["r²SCAN+rVV10 single point with electric field gradients (6 atoms, 200 k-points): 55 s on 4 vCPUs (Intel Xeon).", "r²SCAN+rVV10 single point (6 atoms, 200 k-points): 50 s on 4 vCPUs (Intel Xeon).", "Together these used 7.0 vCPU-minutes."]}}